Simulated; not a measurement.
{"formula": "Hf3Co4Ge2Si2", "space_group": "Immm", "property": "magnetic ground state among collinear orders", "method": {"name": "r²SCAN", "program": "dft", "known_error": "On metals of V to Ni other than oxides and halides in our tests, it told rightly whether a magnet has a net moment or is an antiferromagnet in 82 of 96, made strong magnets' net moments 14% too large on average, and gave moments to 13 of 22 that have no magnetic order. Its competing phases and elements may have used any of our builds. Put on one zero, their energies agreed within 0.13 meV per atom in nine of ten, but about one magnetic run in fifty ended in another state."}, "notes": ["The moments are spins alone, and a site's is that within a sphere whose radius is about 0.4 of its atom's shortest bond.", "A label such as Hf1 counts that element's sites, in the structure's order.", "The values with spin–orbit coupling rest on a further run, with no atom moved and the spins started along c. All the others leave it out.", "The polarisation is averaged over about 0.1 eV.", "Moments that are too large can reverse the polarisation's sign, as they do in iron.", "In our tests r²SCAN made most magnetic metals' net moments too large, a few by over half. A weak moment can be several times too large, and even a large one may not be real."], "caution": "Some of these results are doubtful; see the notes after them.", "values": {"magnetic_order": "ferromagnetic", "kind_of_order_is_decided_in_this_method": true, "net_moment_μB_per_formula_unit": 2.01, "magnetisation_T": 0.15, "site_moments_μB": {"Hf1": -0.1, "Hf2": -0.03, "Co": 0.62}, "spin_polarisation_at_fermi_level_percent": 1, "with_spin_orbit": {"sizes_of_spin_moments_μB": {"Co": 0.61}, "net_spin_moment_μB_per_formula_unit": 2.02}, "without_it_on_the_same_k_points": {"sizes_of_spin_moments_μB": {"Co": 0.62}, "net_spin_moment_μB_per_formula_unit": 2.04}, "list_of_orders": [{"order": "parallel spins", "energy_meV_per_magnetic_atom": 0}, {"order": "spins opposed in none of the Co–Co pairs at 2.55 Å, half at 2.70 Å and 2/3 at 4.56 Å", "energy_meV_per_magnetic_atom": 7.7}, {"order": "spins opposed in all of the Co–Co pairs at 2.55 Å, none at 2.70 Å and all at 4.56 Å", "energy_meV_per_magnetic_atom": 9.4}, {"order": "spins opposed in none of the Co–Co pairs at 2.55 Å, all at 2.70 Å and none at 4.56 Å", "energy_meV_per_magnetic_atom": 10.5}]}, "structure": {"cell": {"a": 3.785, "b": 6.444, "c": 12.72}, "sites": [["Hf", "2a", 0, 0, 0], ["Hf", "4j", 0.5, 0, 0.3695], ["Co", "8l", 0, 0.3025, 0.3206], ["Ge", "4h", 0, 0.2014, 0.5], ["Si", "4i", 0, 0, 0.2164]], "relaxed_in": "r²SCAN", "starting_structure": "a calculated one from the Open Quantum Materials Database"}, "ground_state": {"method": "r²SCAN", "program": "dft", "energy_above_hull_meV_per_atom": 0}, "notes_on_the_results": {"notes": ["By their coarse meshes of k-points, the list's energies can be several meV off.", "This is the lowest state found from 18 collinear starts. The list's distances and energies, per Co, are from rougher runs with fewer k-points, on the structure relaxed from parallel spins. With the two compared states relaxed and with the full k-points, the best other state lies 4.5 meV per Co higher. The list leaves out further states, from +12.1 up."]}}